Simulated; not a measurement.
{"formula": "ZnIn2O4", "space_group": "Fd-3m", "property": "point defect", "of": {"defect": "interstitial In"}, "method": {"name": "DD-RSH-CAM supercell at one k-point, with the atoms held where r²SCAN left them after a search in PBEsol, and corrected for its size", "program": "VASP 6.6.1, with our DFT code for the band gap and the permittivities, and pydefect 0.10.1 for the correction"}, "notes": ["Charges from +3 to +1 were calculated, in a supercell of 84 atoms whose images lie 10.9 Å apart. There, at one mean-value k-point, away from Γ, VASP relaxed eight defect structures with PBEsol, and then, with r²SCAN, the best at each charge that the defect held. A relaxation stops, often at its first step in the second functional, once it is predicted to gain under 4 meV more in the first or 8 meV in the second, and that gain is counted. One that runs out of steps may have up to 50 meV left. The size correction (after Kumagai and Oba) uses a static permittivity of 10.5.", "The remaining notes are on the crystal's structure and ground state.", "The gap of an oxide of Zn, Cd, In or tetravalent Sn in r²SCAN is often half the real one."], "caution": "Some of these results are doubtful; see the notes after them.", "values": {"host_band_gap_eV": 4.18, "stable_charges": [3, 2, 1, 0], "further_charges_may_be_stable": true, "transition_levels": [{"charges": "+3/+2", "above_valence_band_eV": 3.94, "below_conduction_band_eV": 0.24, "kind": "shallow donor"}, {"charges": "+2/+1", "above_valence_band_eV": 4.07, "below_conduction_band_eV": 0.11, "kind": "shallow donor"}, {"charges": "+1/0", "above_valence_band_eV": 4.15, "below_conduction_band_eV": 0.03, "kind": "shallow donor"}]}, "structure": {"origin_choice": 2, "cell": {"a": 8.925}, "sites": [["Zn", "8a", 0.125, 0.125, 0.125], ["In", "16d", 0.5, 0.5, 0.5], ["O", "32e", 0.256, 0.256, 0.256]], "relaxed_in": "r²SCAN", "starting_structure": "a calculated one from the Materials Project"}, "ground_state": {"method": "r²SCAN", "program": "our DFT code", "energy_above_hull_meV_per_atom": 33, "magnetic_order": "none"}, "notes_on_the_results": {"notes": ["VASP then ran DD-RSH-CAM on three of the defect's structures and on the perfect cell, with the atoms held. Those are the states that were stable in r²SCAN or might become so, and the hybrid hasn't tested any other charge. The valence-band top is the perfect cell's highest level, moved by r²SCAN's step from its k-point to the true top, and the gap of 4.2 eV is DD-RSH-CAM's by our DFT code. DD-RSH-CAM's share of exact exchange falls from 100% at short range to 24% at long range, which is the inverse of the crystal's electronic permittivity, and is half way between at 0.3 Å.", "As the Fermi level rises through the gap, the defect's charge goes from +3 to +2, then +1, then 0. (+3/+2) is shallow: no deeper state of its electron was found, and a hydrogen-like model with a calculated band mass of 0.22 free-electron masses binds it by roughly 0.24 eV. (+2/+1) is shallow: no deeper state of its electron was found, and a hydrogen-like model with a calculated band mass of 0.22 free-electron masses binds it by roughly 0.11 eV. (+1/0) is shallow: no supercell had that charge, and a hydrogen-like model with a calculated band mass of 0.22 free-electron masses binds it by roughly 0.027 eV. No negative state was found to be stable in the gap.", "Counting from the valence-band top, the study from r²SCAN's energies, in HSE06's gap of 3.0 eV, has (+3/+2) shallow, about 0.24 eV from the conduction-band bottom by a hydrogen-like model; (+2/+1) shallow, about 0.11 eV from the conduction-band bottom by a hydrogen-like model; (+1/0) shallow, about 0.027 eV from the conduction-band bottom by a hydrogen-like model.", "At a charge of +3, it has 4 O at 2.07 Å, and one Zn atom has moved 3.8 Å away from it.", "In DD-RSH-CAM some of the charge is in a band at a charge of +2, so that state is left out.", "No run was made at a charge of 0, so a deeper state there isn't ruled out. No run was made at a negative charge, since the search stops where PBEsol shows no level of the defect's own for more electrons, so such a state isn't ruled out.", "These further numbers aren't settled. A state at a charge of +2 isn't counted, since some of the charge is in a band. If it is counted, then by DD-RSH-CAM's own states, at +3, +2 and +1, (+3/+2) lies 0.23 eV below the conduction-band bottom. The energy of so spread an electron depends on the cell. At its one k-point, the perfect crystal's lowest empty level lies 0.97 eV above the conduction-band bottom, and the electron gains up to 0.41 eV by exchange with itself.", "Only its likeliest places were calculated, so a lower one may have been missed. At a charge of +3 it has pushed one Zn so far that it may have taken that atom's site, and left that atom as the interstitial. The two may then cost less apart. Only the nearest neighbours are listed, so longer bonds may be left out.", "A shallow level's depth isn't the hybrid's own, since the model takes its mass and permittivity from the study in r²SCAN. In our tests on nine oxides of Zn, Cd or main-group metals, DD-RSH-CAM's gap was always wider than the measured one, by 0.7 eV on average. So this gap may be too wide, and levels may lie nearer one edge or both than is given.", "The remaining notes are on the crystal's structure and ground state.", "Learned potentials relaxed some other structures of this formula and put them higher, and DFT didn't calculate them, so one may still be lower."], "on_the_method": {"known_error": "This sort of defect wasn't checked systematically, but donors' levels deeper than 0.1 eV were 0.4 eV from measured ones on average, and anion vacancies' 0.2 eV."}}, "run_times": {"this_property": ["Our DFT code, r²SCAN DFPT permittivity and Born charges with their ground state (14 atoms, 5×5×5 k-mesh, further k-points of its own for the field's response): 33 s on 4 vCPUs (AMD EPYC 9R45).", "Our DFT code, RPA@r²SCAN dielectric matrix at one q-point with its ground state (14 atoms, 4 k-points, 742 empty bands, 150 eV screening cutoff): 12 s on 16 vCPUs (AMD EPYC).", "Our DFT code, DD-RSH-CAM single point (14 atoms, 4×4×4 k-mesh): 21 s on 16 vCPUs (AMD EPYC).", "Our DFT code, r²SCAN single point (14 atoms, 4×4×4 k-mesh): 4 s on 4 vCPUs (Intel Xeon 6975P-C).", "Our DFT code, HSE06 single point (14 atoms, 4×4×4 k-mesh): 18 s on 16 vCPUs (Intel Xeon).", "Our DFT code, r²SCAN single point with band energies (14 atoms, 5×5×5 k-mesh, bands at 4 k-points): 6 s on 4 vCPUs (Intel Xeon 6975P-C).", "Our DFT code, r²SCAN DFPT Γ-point phonons, permittivity and Born charges with their ground state (14 atoms, 5×5×5 k-mesh, further k-points of its own for the field's response): 2.7 min on 4 vCPUs (AMD EPYC).", "pydefect, finite-size charge corrections, 14 runs: 2 to 4 s each on 4 vCPUs, summing to 34 s.", "Its runs, timed or not, include those on the perfect crystal, and the semilocal search for the defect's structures."]}}